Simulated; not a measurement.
{"formula": "Rb2BiPuSe4", "space_group": "P2/m", "property": "refractive index and optical absorption", "method": {"name": "r²SCAN+rVV10 by independent particles, moved to HSE06's gap, without excitons, local fields, phonons or spin–orbit coupling", "program": "dft", "known_error": "In our test on PbTe, whose gap spin–orbit coupling nearly closes, this method falsely made it a solar cell of 28% efficiency."}, "notes": ["Spin–orbit coupling, which is left out, splits a partly filled f shell, and may change the gap and this spectrum markedly.", "The onsets share the error of HSE06's gap. We have no test on such magnets, and in our tests on four magnetic dioxides of actinides HSE06 missed the measured gap by 0.3 eV on average.", "The remaining notes are on the crystal's structure and ground state.", "A partly filled 5f shell has several states in r²SCAN, and a calculation can end in one that is up to 0.1 eV per atom above the lowest, with another gap and another ranking of the magnetic orders.", "r²SCAN puts the filled 5f levels of plutonium too high and the empty ones too low, so the real gap may be much wider than r²SCAN's.", "The ground state's two gaps alone don't show whether spin–orbit coupling has inverted the bands.", "With spin–orbit coupling a gap in r²SCAN+rVV10 is usually too narrow, unless the bands are inverted, so it needn't be nearer the real one than the gap without.", "r²SCAN+rVV10 can choose the wrong magnetic order, or give one to a crystal that really has none."], "caution": "Some of these results are doubtful; see the notes after them.", "values": {"refractive_index_at_long_wavelengths": 2.47, "electronic_permittivity": 6.11, "refractive_index_at_589_nm": 2.67, "refractive_index_at_589_nm_by_polarisation": {"perpendicular to the ab plane": 2.45, "along a": 2.7, "along b": 2.85}, "birefringence_at_long_wavelengths": 0.254, "birefringence_at_589_nm": 0.393, "abbe_number": null, "onset_of_direct_absorption_at_1_per_μm_eV": 2.43, "onset_above_band_gap_eV": 0.5, "onset_of_direct_absorption_at_10_per_μm_eV": 3.58, "direct_absorption_at_589_nm_per_μm": 0.0071, "efficiency_of_an_ideal_solar_cell_0.5_μm_thick_by_direct_absorption_percent": 10.3}, "structure": {"cell": {"a": 7.458, "b": 4.326, "c": 8.253, "beta": 107.56}, "sites": [["Rb", "1a", 0, 0, 0], ["Rb", "1e", 0.5, 0.5, 0], ["Bi", "1f", 0, 0.5, 0.5], ["Pu", "1g", 0.5, 0, 0.5], ["Se", "2m", 0.2367, 0, 0.7031], ["Se", "2n", 0.269, 0.5, 0.2987]], "relaxed_in": "r²SCAN+rVV10", "starting_structure": "a calculated one from the Alexandria database"}, "ground_state": {"method": "r²SCAN+rVV10", "program": "dft", "energy_above_hull_meV_per_atom": 0, "magnetic_order": "antiferromagnetic", "kind_of_order_is_decided_in_this_method": false}, "notes_on_the_results": {"notes": ["Spin–orbit coupling takes much of r²SCAN+rVV10's gap, so this spectrum, which lacks it, may be far from the real one.", "Every transition is moved up by 1.08 eV, which makes the least direct gap 1.96 eV, as in HSE06. The band gap in HSE06 is 1.93 eV, and without phonons nothing is absorbed between the two.", "The transition across r²SCAN+rVV10's least direct gap is forbidden or nearly so: its Kane energy 2|p|²/m is under 0.01 eV. The first transition at that point whose mean Kane energy is 1 eV or more lies 2.90 eV higher.", "Direct absorption that is under 1 per μm, but can still matter in a thick piece, begins at the least direct gap of 1.96 eV.", "Some polarisation reaches 1 per μm at 2.30 eV, and at 3.18 eV all of them do, a spread of 0.88 eV. The first polarisation lies along b and the last at 6° from c, 90° apart. In between, the strongest absorption falls back to 1.3 per μm, at 2.92 eV.", "Up to 9 eV, the mean ε₂, smoothed by 0.1 eV, has peaks of 13 at 5.2 eV and 4.9 at 8.5 eV.", "Light of 589 nm lies above the direct gap, so the index there is the real part of a complex one, which we haven't tested and which can change fast with the wavelength. The mean index rises by 0.1517 from 656 to 486 nm, for an Abbe number of 11.0, which doesn't count, since the crystal absorbs at or near those wavelengths.", "Sunlight (AM1.5G) offers 16.2 mA/cm² above the band gap of 1.93 eV, of which a film 500 nm thick on a mirror, with no reflection at its front, absorbs 7.0. With only the radiative loss of a perfect absorber with that gap, a film's efficiency would be 10.3%. That is as uncertain as the absorption near the edge.", "The shift exceeds the gap that it corrects, so the strength of the absorption near the edge is uncertain. Where that absorption is strong, the index is uncertain too, even at long wavelengths. In a magnet one shift for all transitions is crude, and those within an ion's own shell, which colour many such crystals, are missing. With Bi and Pu, spin–orbit coupling could lower the edge by anything from almost nothing to about 1.2 eV, and no value from this spectrum is corrected for that. If p, d or f levels of Bi and Pu form a band edge, spin–orbit coupling mixes them, which can brighten a weak or forbidden transition, though not one that parity forbids, and can shrink the spread between polarisations. r²SCAN+rVV10 misplaces the f levels of Pu, so the transitions from or to them are unreliable.", "The remaining notes are on the crystal's structure and ground state.", "The ground state's moments on plutonium are the spins alone, without the orbital moments that spin–orbit coupling brings. The real moments on plutonium, and their order, may be quite different, or they may vanish.", "The magnetic order is undecided, since the lowest states are too close to rank with confidence.", "The gap depends on the order: in r²SCAN+rVV10 and on the same k-points, another state, with a net moment of 5.0 μB per formula unit, has a gap that is 0.07 eV narrower."]}, "run_times": {"this_property": ["HSE06 single point with band energies (16 atoms, 18 k-points, bands at 9 k-points, spin-polarised): 13 min on 16 vCPUs (AMD EPYC).", "HSE06 single point with band energies (16 atoms, 18 k-points, bands at 9 k-points, spin-polarised): 7.2 min on 32 vCPUs (Intel Xeon).", "PBEsol+U single point, 2 runs (16 atoms, 6 k-points, spin-polarised): 17 to 26 s each on 4 vCPUs (Intel Xeon).", "PBEsol+U search for the lowest filling of the orbitals (16 atoms, 6 k-points, spin-polarised, light settings): 87 s on 4 vCPUs (Intel Xeon).", "r²SCAN+rVV10 single point with independent-particle optics, 2 runs (16 atoms, 80 k-points, spin-polarised): 2.2 min (1 k-point for the optics, 50 empty bands) and 23 min (112 empty bands, k·p interpolation between the k-points) on 16 vCPUs (AMD EPYC).", "Together these used 14 vCPU-hours."]}}